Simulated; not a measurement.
{"formula": "Ba2Ni3O8", "space_group": "C2/m", "property": "effective masses", "method": {"name": "r²SCAN+U without spin–orbit coupling or phonons, as the bare bands' conductivity masses, averaged over each edge's carriers at 300 K", "program": "The DFT code and BoltzTraP2 26.3.1", "known_error": "We have no test on bands as narrow as its electrons' and holes', whose masses depend strongly on the functional and the U, and whose real carriers often hop as small polarons."}, "notes": ["A carrier's mass is the harmonic mean over directions.", "The distance to the next band is the least at one k-point, among the states within 0.1 eV of the edge.", "Values are capped at 50 mₑ. A heavier mass is only rough, and the interpolation's noise can make it far too light.", "Coordinates of k are in the reciprocal axes of the conventional cell.", "The remaining notes are on the crystal's structure and ground state.", "In a compound of low-spin Fe, Co or Ni without moments, the gap in r²SCAN+U can be too wide as well as too narrow."], "caution": "Some of these results are doubtful; see the notes after them.", "values": {"electron_mass_mₑ": 3.6, "electron_masses_by_direction_mₑ": {"along b": 1.6, "at 6° from c": 8.6, "at 6° from the normal to the bc plane": 12}, "electron_density_of_states_mass_mₑ": 7.1, "effective_density_of_conduction_states_at_300_K_per_cm3": 4.7e+20, "conduction_bottom_at": "zone-boundary point k = (0.5, 0.5, −0.5)", "distance_to_the_next_conduction_band_eV": 0.05, "hole_mass_mₑ": 3.7, "hole_masses_by_direction_mₑ": {"at 2° from a": 2.2, "along b": 2.9, "at 2° from the normal to the ab plane": "over 50"}, "hole_density_of_states_mass_mₑ": 6.3, "effective_density_of_valence_states_at_300_K_per_cm3": 3.9e+20, "valence_top_at": "zone-boundary point k = (1, 0, 0)", "distance_to_the_next_valence_band_eV": 0.17}, "structure": {"cell": {"a": 12.28, "b": 5.832, "c": 5.016, "beta": 108.85}, "sites": [["Ba", "4i", 0.2802, 0, 0.8191], ["Ni", "2a", 0, 0, 0], ["Ni", "4h", 0, 0.2501, 0.5], ["O", "4i", 0.0833, 0, 0.3925], ["O", "4i", 0.4099, 0, 0.5285], ["O", "8j", 0.0841, 0.2208, 0.8802]], "relaxed_in": "r²SCAN+U (U = 2.4 eV on Ni)", "starting_structure": "a guess, made by putting other elements into a known structure and scaling its cell"}, "ground_state": {"method": "r²SCAN+U", "program": "dft", "energy_above_hull_meV_per_atom": 184, "magnetic_order": "none"}, "notes_on_the_results": {"notes": ["Holes, whose edge lies at the zone-boundary point k = (1, 0, 0): 2.20 mₑ at 2° from a, 2.94 along b and 76 at 2° from the normal to the ab plane, with a harmonic mean of 3.72. Their density-of-states mass, with all bands and valleys, is 6.27 mₑ. At the edge's own wavevector, the next band lies 0.49 eV lower. Among the states within 0.1 eV of the edge, that vertical distance falls to about 0.17 eV.", "The gap of these bands, 0.96 eV, is well under HSE06's with spin–orbit coupling, 2.23, but HSE06 can overstate the gaps of such compounds, so either may be the nearer."]}, "run_times": {"this_property": ["r²SCAN+U single point with band energies, 5 runs (13 atoms, 240 k-points): from 12 s (bands at 95 k-points) to 25 s (bands at 299 k-points) on 16 vCPUs (AMD EPYC), summing to 1.7 min.", "BoltzTraP2, band interpolation and Boltzmann transport (13 atoms, 7 bands, 625 irreducible k-points): 10 s on 4 vCPUs (AMD EPYC).", "Together these used 27 vCPU-minutes."]}}